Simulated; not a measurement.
{"formula": "C7H5ON", "space_group": "P-1", "property": "Bader charges", "method": {"name": "r²SCAN+rVV10, with Bader's analysis of the density", "program": "our DFT code", "known_error": "In our tests on over 100 crystals, our DFT code's and VASP's mean charges of an element differed by 0.01 e in the median, and by about 0.3 e at most, in perchlorates, where our DFT code's match a calculation with all the electrons."}, "notes": ["Sites are numbered by element in the order of the structure's list, and are given only where an element's atoms differ by 0.05 e or more.", "A Bader charge is not an oxidation state: in a salt it's usually smaller, and in an alloy it also counts how the atoms share the space.", "Our own script averages the atoms' charges, and gives any maximum of the density on a bond between two like atoms of a non-metal or metalloid to those atoms.", "The remaining notes are on the crystal's structure and ground state.", "In a crystal of molecules, the gap in r²SCAN+rVV10 was typically 35 to 45% narrower than by G₀W₀ in our tests."], "values": {"mean_charges_e": {"C": 0.22, "H": 0.2, "O": -1.22, "N": -1.33}, "charges_of_unlike_sites_e": {"C1": -0.02, "C2": -0.01, "C3": -0.03, "C4": 0.09, "C5": 0.94, "C6": 0.58, "C7": 0.01, "H1": 0.08, "H2": 0.09, "H3": 0.07, "H4": 0.64, "H5": 0.09}, "mean_basin_volumes_Å3": {"C": 10.5, "H": 5.5, "O": 17.4, "N": 21.6}}, "structure": {"cell": {"a": 6.46, "b": 7.08, "c": 7.288, "alpha": 70.53, "beta": 74.62, "gamma": 67.33}, "sites": [["C", "2i", 0.1952, 0.2856, 0.1741], ["C", "2i", 0.1971, 0.1536, 0.3636], ["C", "2i", 0.2388, 0.4749, 0.1275], ["C", "2i", 0.2442, 0.2156, 0.5072], ["C", "2i", 0.2455, 0.0829, 0.7023], ["C", "2i", 0.2857, 0.5357, 0.2722], ["C", "2i", 0.2891, 0.4051, 0.4636], ["H", "2i", 0.1637, 0.2381, 0.0601], ["H", "2i", 0.1709, 0.0027, 0.3984], ["H", "2i", 0.2391, 0.5766, -0.0214], ["H", "2i", 0.3049, 0.8033, 0.0989], ["H", "2i", 0.3235, 0.4514, 0.5768], ["O", "2i", 0.3286, 0.7179, 0.2341], ["N", "2i", 0.2459, 0.9743, 0.861]], "relaxed_in": "r²SCAN+rVV10", "starting_structure": "a measured one from the Crystallography Open Database"}, "ground_state": {"method": "r²SCAN+rVV10", "program": "our DFT code", "energy_above_hull_meV_per_atom": 260, "magnetic_order": "none"}, "notes_on_the_results": {"notes": ["The basins leave out 2% of the cell, where the density is under 0.001 electrons per bohr³.", "The remaining notes are on the crystal's structure and ground state.", "Its volume ends 7% smaller than in the measured structure from which it began. The calculation leaves out thermal and zero-point expansion."]}, "run_times": {"this_property": ["Our DFT code, r²SCAN+rVV10 single point with Bader charges (28 atoms, 150 k-points): 14 s on 16 vCPUs (AMD EPYC)."]}}